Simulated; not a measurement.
{"formula": "Ba6Bi3P", "space_group": "P2_1/c", "property": "spin–orbit splittings at the band edges", "method": {"name": "r²SCAN with spin–orbit coupling", "program": "dft", "known_error": "In our tests on 11 semiconductors with no atom heavier than tellurium, r²SCAN's split-off energies were typically 5% under the measured ones (in Carrier and Wei, arXiv:cond-mat/0403409), while its gaps are usually too narrow, and its spin splittings have had only one test against measurement (Sakano et al., arXiv:1205.3005)."}, "notes": ["The bands, and so the gap, were made self-consistent with spin–orbit coupling, with no atom moved.", "The crystal has an inversion, which with time reversal keeps every level twofold, so no band's spins are split.", "Coordinates of k are in the reciprocal axes of the conventional cell.", "The remaining notes are on the crystal's structure and ground state.", "The ground state's two gaps alone don't show whether spin–orbit coupling has inverted the bands.", "Without spin–orbit coupling, the gap in r²SCAN+rVV10 of a compound of Pb, Bi or Po can be far wider than the real one, as it is in PbTe and Bi₂Te₃.", "With spin–orbit coupling a gap in r²SCAN+rVV10 is usually too narrow, unless the bands are inverted, so it needn't be nearer the real one than the gap without."], "caution": "Some of these results are doubtful; see the notes after them.", "values": {"r²SCAN_gap_without_the_coupling_eV": 0.86, "r²SCAN_gap_with_the_coupling_eV": 0.58, "valence_top_at": "zone-boundary point k = (0.5, 0.5, −0.5)", "conduction_bottom_at": "Γ", "valence_spin_splitting_meV": 0, "valence_spin_splitting_coefficient_α_eV_Å": 0, "conduction_spin_splitting_meV": 0, "conduction_spin_splitting_coefficient_α_eV_Å": 0}, "structure": {"cell": {"a": 8.452, "b": 9.137, "c": 14.662, "beta": 125.08}, "sites": [["Ba", "4e", 0.1306, 0.1784, 0.4348], ["Ba", "4e", 0.2578, 0.6986, 0.4299], ["Ba", "4e", 0.4022, 0.069, 0.2613], ["Bi", "2a", 0, 0, 0], ["Bi", "4e", 0.221, 0.0812, 0.7491], ["P", "2d", 0.5, 0, 0.5]], "relaxed_in": "r²SCAN+rVV10", "starting_structure": "a calculated one from the Alexandria database"}, "ground_state": {"method": "r²SCAN+rVV10", "program": "dft", "energy_above_hull_meV_per_atom": 51, "magnetic_order": "none"}, "notes_on_the_results": {"notes": ["In so narrow a gap the coupling may have inverted the bands, which this calculation doesn't check.", "Without the coupling, neither edge is a threefold level that lies clear of the other bands, so no split-off energy is given."]}, "run_times": {"this_property": ["r²SCAN single point (20 atoms, 12 k-points): 21 s on 4 vCPUs (AMD EPYC).", "r²SCAN single point (20 atoms, 54 k-points): 18 s on 16 vCPUs (AMD EPYC).", "r²SCAN single point with band energies, 2 runs (20 atoms, 24 k-points): 22 s (bands at 27 k-points) and 43 s (bands at 78 k-points) on 16 vCPUs (AMD EPYC).", "r²SCAN+SOC single point with band energies (20 atoms, 24 k-points, with a search for the band edges over many further k-points): 47 s on 16 vCPUs (AMD EPYC).", "Together these used 36 vCPU-minutes."]}}